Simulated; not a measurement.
{"formula": "RhPaTiO6", "space_group": "P4_2nm", "property": "electric field gradients and quadrupole couplings", "method": {"name": "r²SCAN", "program": "dft", "known_error": "In our tests on 74 crystals, 83 quadrupole couplings of various elements lay typically 10% from the measured ones, and within 25% four times in five, though small ones can be far off."}, "notes": ["The gradients are for atoms at rest. Vzz is the tensor's principal value of largest size. A coupling is the size of eQVzz/h, for the isotope's tabulated quadrupole moment Q (Stone, IAEA, INDC(NDS)-0833, 2021). A site's number counts its element's sites in the structure's order. The gradients are calculated with harder PAW data than usual, which can change the gradients at elements other than Pa by about a tenth.", "Spin–orbit coupling is left out, which can move the gradients at and beside Pa. In our tests it moved some heavy elements' by next to nothing, and Bi's in Bi₂Se₃ by over half.", "The remaining notes are on the crystal's structure and ground state.", "Few compounds of Pa have been made, so a missing competing phase is likelier than usual.", "Where empty 5f levels set the gap, that in r²SCAN can be far narrower than a hybrid functional's, and we haven't tested it against measurement."], "caution": "Some of these results are doubtful; see the notes after them.", "structure": {"cell": {"a": 4.774, "c": 9.536}, "sites": [["Rh", "2a", 0, 0, 0], ["Pa", "2a", 0, 0, 0.3275], ["Ti", "2a", 0, 0, 0.6621], ["O", "4c", 0.1801, 0.1801, 0.8279], ["O", "4c", 0.196, 0.196, 0.513], ["O", "4c", 0.2075, 0.2075, 0.1561]], "relaxed_in": "r²SCAN", "starting_structure": "a calculated one from the Alexandria database"}, "values": {"sites": {"Rh": {"Vzz_1e21_V_per_m2": -3.11, "asymmetry": 0.35}, "Pa": {"Vzz_1e21_V_per_m2": 44.3, "asymmetry": 0.38, "Vzz_axis": "at right angles to c"}, "Ti": {"Vzz_1e21_V_per_m2": -1.9, "asymmetry": 0.91, "isotope": "49Ti", "quadrupole_coupling_size_MHz": 11.3, "highest_NQR_line_MHz": 2.22}, "O1": {"Vzz_1e21_V_per_m2": 6.36, "asymmetry": 0.29, "isotope": "17O", "quadrupole_coupling_size_MHz": 3.93, "highest_NQR_line_MHz": 1.16}, "O2": {"Vzz_1e21_V_per_m2": 7.63, "asymmetry": 0.53, "isotope": "17O", "quadrupole_coupling_size_MHz": 4.73, "highest_NQR_line_MHz": 1.35}, "O3": {"Vzz_1e21_V_per_m2": 8.07, "asymmetry": 0.41, "isotope": "17O", "quadrupole_coupling_size_MHz": 5.0, "highest_NQR_line_MHz": 1.45}}}, "ground_state": {"method": "r²SCAN", "program": "dft", "energy_above_hull_meV_per_atom": 57, "magnetic_order": "none"}, "notes_on_the_results": {"notes": ["Where the asymmetry is near 1, Vzz's sign and axis say little."]}, "run_times": {"this_property": ["r²SCAN single point with electric field gradients (18 atoms, 192 k-points, 800 eV cutoff): 1.8 min on 4 vCPUs (Intel Xeon)."]}}